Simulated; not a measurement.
{"formula": "Na2CrSb2S6", "space_group": "C2/m", "property": "band gap", "method": {"name": "HSE06, without phonons or spin–orbit coupling", "program": "dft", "known_error": "In our tests HSE06 left no gap in two magnets that are measured to have one of about 1 eV or more."}, "notes": ["The calculation keeps the crystal's symmetry, so it could miss a gap that needs orbitals or charges to order, or atoms to pair.", "The remaining notes are on the crystal's structure and ground state.", "Without a U, r²SCAN can turn an insulating sulfide or selenide with moments into a metal, as r²SCAN did GaV₄S₈ in our tests, though most such metals had no gap in HSE06 either.", "r²SCAN can give a metal moments that are too large, or that the real one lacks, and can choose the wrong order."], "caution": "The crystal's structure or ground state is in some doubt; see the notes after the results.", "structure": {"cell": {"a": 6.62, "b": 11.078, "c": 7.107, "beta": 108.76}, "sites": [["Na", "4g", 0, 0.1754, 0], ["Cr", "2c", 0, 0, 0.5], ["Sb", "4h", 0, 0.3325, 0.5], ["S", "4i", 0.2191, 0, 0.286], ["S", "8j", 0.2255, 0.1546, 0.7126]], "relaxed_in": "r²SCAN", "starting_structure": "a calculated one from the Alexandria database"}, "values": {"band_gap_eV": 0.0}, "ground_state": {"method": "r²SCAN", "program": "dft", "energy_above_hull_meV_per_atom": 58, "band_gap_eV": 0.0, "band_gap_with_spin_orbit_eV": 0.0, "magnetic_order": "ferromagnetic", "kind_of_order_is_decided_in_this_method": false}, "notes_on_the_results": {"notes": ["It isn't counted as a half-metal in HSE06: the minority spin has a gap of 1.62 eV, but the Fermi level lies at or beyond its lower edge.", "The remaining notes are on the crystal's structure and ground state.", "The magnetic order is undecided, since the lowest states are too close to rank with confidence.", "The ground state's Fermi level lies about 0.5 eV below a gap of about 0.6 eV, with 1 hole between them for every 11 atoms."]}, "run_times": {"this_property": ["HSE06 single point with band energies, 2 runs (11 atoms, 63 k-points, bands at 12 k-points, spin-polarised): 37 s to 2.0 min each on 16 vCPUs.", "PBEsol+U single point, 6 runs (11 atoms, 18 k-points, spin-polarised): 10 to 15 s each on 4 vCPUs (Intel Xeon), summing to 79 s.", "PBEsol+U search for the lowest filling of the orbitals (11 atoms, 18 k-points, spin-polarised, light settings): 10 s on 4 vCPUs (Intel Xeon).", "Together these used 48 vCPU-minutes."]}}